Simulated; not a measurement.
{"material": "amorphous Sr₀.₆La₀.₄O₁.₂ on InGaAs₂", "family": "amorphous insulators on silicon, germanium and other cubic channels", "design": {"channel": "InGaAs2", "host": "Sr", "guest": "La", "share": 0.4, "nitrogen": 0}, "what": "one periodic stack of amorphous Sr₀.₆La₀.₄O₁.₂ and InGaAs₂(001), with two interfaces", "formula": "Ga24In24La24Sr36As40O84", "method": "A stack is periodic, with two abrupt interfaces on InGaAs₂(001), and has no native oxide, interlayer, hydrogen or fixed charge. Both of the channel's faces end in Ga and In. The insulator has just enough extra anions to take the electrons of the faces' cut bonds. The channel is an unstrained, ordered cell of eight atoms, and not a random alloy. The insulator was melted and quenched between the faces by the learned potential PET-MAD, with every mass set to 25 u, under restraints that keep the channel whole, its back bonds free of anions, the anions apart and the film unpolarised. Then r²SCAN relaxed it for up to about eight steps at one k-point, with the channel's inner planes held, and lined up the two sides by the potentials at their atoms. The insulator's edges are medians over 6 cells of the glass alone, which PET-MAD quenched and r²SCAN relaxed. They are from PBE0 with 1/ε∞ of exact exchange, in one snapshot of PET-MAD's zero-point and 300 K vibrations. The channel's edges are HSE06's at r²SCAN's lattice, with the valence edge raised as spin–orbit coupling raises r²SCAN's. The code is our DFT code, but for the channel's lattice and spin–orbit shift and the glass's ε∞, which are VASP's.", "check_against_measurements": {"summary": "This method failed its check, against internal photoemission from one group on 12 channels and photoemission from seven groups on silicon. Between channels, a change in the insulator's conduction edge over the channel's valence edge was 0.68 eV off (root mean square), where 0.5 was allowed and predicting no change gives 0.70. A change of insulator was 0.69 eV off for electrons, against 0.64, and 0.87 for holes, against 0.92. Without silica, both were about twice as far off as predicting no change. Against internal photoemission, the conduction edges of insulators other than silica lay 0.5 eV too low on silicon, on average, and 0.5 eV too high on germanium. Barriers for holes were 0.7 eV too high on average, and Al₂O₃'s and HfO₂'s on silicon 0.9 to 2.3 eV too high. Nine of the alloy channels weren't compared, SiGe among them. The channel's gap, which the barrier for electrons subtracts, is unchecked, as are the density, the permittivity and the bonds.", "properties": {}}, "caveats": ["The potential feels no long-range field, and it sets where the ions near the interface end up, and so the interface's dipole. Melting eight pairs again in r²SCAN moved their mean barriers by up to 0.7 eV, and the standard errors leave that out.", "A stack has a gap if r²SCAN gives it over 0.3 eV at its one k-point. The others are averaged in, and the mean is unsound if they are the majority.", "By our own rule, a cell is partly crystallised if its cations' strongest Bragg peak is over half a perfect crystal's. Glassy ones have 0.15 to 0.4 of it, and some lie between.", "The hybrid's gaps of these glasses can miss those of real films by about 2 eV either way. Silica's is 9.9 eV against a measured 8.9 (Afanas'ev and Stesmans, 2000)."], "this_stack": {"electron_barrier_ev": 2.034, "hole_barrier_ev": 1.898, "r2scan_gap_at_one_k_point_ev": 1.517}, "mean_of_all_stacks": {"electron_barrier_ev": 2.131, "hole_barrier_ev": 1.8, "percent_with_a_gap": 100.0}, "partly_crystallised": false, "strongest_bragg_peak_of_the_cations": 0.38, "mean_atom_of_the_channel_faces": {"bonds_to_insulator_anions": 2.125, "bonds_to_insulator_cations": 0.0, "bonds_along_the_face": 0.0, "share_with_under_four_bonds": 0.0}, "largest_force_left_ev_angstrom": 0.188, "quench_ps": 13.8, "structure_from_learned_potential": {"lattice_angstrom": [[11.782, 0.0, 0.0], [0.0, 11.782, 0.0], [0.0, 0.0, 36.549]], "sites_fractional": [["Ga", 0.0131, 0.0184, 0.4049], ["In", 0.2328, 0.214, 0.4109], ["Ga", 0.9727, 0.48, 0.3982], ["In", 0.2961, 0.817, 0.4057], ["Ga", 0.5143, 0.0192, 0.3955], ["In", 0.748, 0.2608, 0.3917], ["Ga", 0.4966, 0.5416, 0.4068], ["In", 0.7047, 0.7611, 0.4269], ["As", 0.1194, 0.3642, 0.3665], ["As", 0.3816, 0.1377, 0.3614], ["As", 0.1194, 0.8829, 0.3644], ["As", 0.3777, 0.6464, 0.3649], ["As", 0.5977, 0.3915, 0.3631], ["As", 0.8898, 0.1244, 0.3617], ["As", 0.6281, 0.8708, 0.3663], ["As", 0.8752, 0.6391, 0.366], ["Ga", 0.0057, 0.2522, 0.3219], ["In", 0.2517, 0.0039, 0.3216], ["Ga", 0.9972, 0.7455, 0.323], ["In", 0.2485, 0.5, 0.3246], ["Ga", 0.4998, 0.2567, 0.3215], ["In", 0.7519, 0.9972, 0.3226], ["Ga", 0.5057, 0.7536, 0.3232], ["In", 0.7533, 0.5072, 0.3236], ["As", 0.1151, 0.125, 0.2821], ["As", 0.385, 0.375, 0.2821], ["As", 0.1151, 0.625, 0.2821], ["As", 0.385, 0.875, 0.2821], ["As", 0.6151, 0.125, 0.2821], ["As", 0.885, 0.375, 0.2821], ["As", 0.6151, 0.625, 0.2821], ["As", 0.885, 0.875, 0.2821], ["Ga", 0.0, 0.0, 0.2418], ["In", 0.25, 0.25, 0.2418], ["Ga", 0.0, 0.5, 0.2418], ["In", 0.25, 0.75, 0.2418], ["Ga", 0.5, 0.0, 0.2418], ["In", 0.75, 0.25, 0.2418], ["Ga", 0.5, 0.5, 0.2418], ["In", 0.75, 0.75, 0.2418], ["As", 0.1151, 0.375, 0.2015], ["As", 0.385, 0.125, 0.2015], ["As", 0.1151, 0.875, 0.2015], ["As", 0.385, 0.625, 0.2015], ["As", 0.6151, 0.375, 0.2015], ["As", 0.885, 0.125, 0.2015], ["As", 0.6151, 0.875, 0.2015], ["As", 0.885, 0.625, 0.2015], ["Ga", 0.0, 0.25, 0.1612], ["In", 0.25, 0.0, 0.1612], ["Ga", 0.0, 0.75, 0.1612], ["In", 0.25, 0.5, 0.1612], ["Ga", 0.5, 0.25, 0.1612], ["In", 0.75, 0.0, 0.1612], ["Ga", 0.5, 0.75, 0.1612], ["In", 0.75, 0.5, 0.1612], ["As", 0.1151, 0.125, 0.1209], ["As", 0.385, 0.375, 0.1209], ["As", 0.1151, 0.625, 0.1209], ["As", 0.385, 0.875, 0.1209], ["As", 0.6151, 0.125, 0.1209], ["As", 0.885, 0.375, 0.1209], ["As", 0.6151, 0.625, 0.1209], ["As", 0.885, 0.875, 0.1209], ["Ga", 0.0088, 0.9923, 0.0812], ["In", 0.252, 0.2486, 0.0797], ["Ga", 0.0025, 0.5006, 0.0805], ["In", 0.256, 0.7437, 0.0792], ["Ga", 0.5048, 0.9992, 0.0804], ["In", 0.7505, 0.247, 0.0789], ["Ga", 0.5038, 0.4989, 0.0793], ["In", 0.7603, 0.7388, 0.0804], ["As", 0.122, 0.3816, 0.0387], ["As", 0.3934, 0.1272, 0.0385], ["As", 0.1183, 0.8676, 0.0392], ["As", 0.3953, 0.6222, 0.0351], ["As", 0.6174, 0.3752, 0.0362], ["As", 0.894, 0.1163, 0.0399], ["As", 0.6307, 0.8732, 0.0406], ["As", 0.8968, 0.6213, 0.037], ["Ga", 0.9996, 0.2527, 0.0026], ["In", 0.2777, 0.9743, 0.0034], ["Ga", 0.0156, 0.7422, 0.9884], ["In", 0.275, 0.4787, 0.9946], ["Ga", 0.4923, 0.2593, 0.9954], ["In", 0.7817, 0.9745, 0.9987], ["Ga", 0.5106, 0.7657, 0.9986], ["In", 0.7843, 0.4683, 0.9976], ["O", 0.5176, 0.0936, 0.7084], ["O", 0.2628, 0.731, 0.8764], ["O", 0.8429, 0.7366, 0.8925], ["Sr", 0.556, 0.434, 0.9299], ["Sr", 0.4996, 0.2813, 0.4449], ["O", 0.6163, 0.3642, 0.4908], ["Sr", 0.8426, 0.9037, 0.595], ["O", 0.4631, 0.9937, 0.5278], ["O", 0.1521, 0.8382, 0.8029], ["Sr", 0.0466, 0.478, 0.5429], ["O", 0.0744, 0.2532, 0.5283], ["O", 0.8567, 0.3825, 0.4185], ["O", 0.9886, 0.2181, 0.6426], ["O", 0.0913, 0.2054, 0.9646], ["O", 0.1192, 0.4799, 0.6037], ["O", 0.3156, 0.4596, 0.8151], ["O", 0.2324, 0.7096, 0.6276], ["La", 0.2515, 0.9373, 0.8584], ["La", 0.0453, 0.7227, 0.8986], ["Sr", 0.5306, 0.7341, 0.8814], ["Sr", 0.3373, 0.1656, 0.6952], ["Sr", 0.8362, 0.3743, 0.646], ["O", 0.6388, 0.9613, 0.7783], ["O", 0.7276, 0.9787, 0.9457], ["O", 0.2354, 0.2099, 0.7548], ["O", 0.187, 0.0191, 0.534], ["La", 0.4258, 0.0744, 0.5825], ["O", 0.1262, 0.7996, 0.9562], ["Sr", 0.9843, 0.3208, 0.4689], ["La", 0.7846, 0.4636, 0.753], ["Sr", 0.311, 0.7382, 0.9418], ["Sr", 0.974, 0.01, 0.6723], ["O", 0.1524, 0.6299, 0.7561], ["Sr", 0.3236, 0.9963, 0.483], ["O", 0.969, 0.6782, 0.5659], ["Sr", 0.1769, 0.0112, 0.7618], ["Sr", 0.8242, 0.7698, 0.5148], ["Sr", 0.5499, 0.3471, 0.6154], ["Sr", 0.5731, 0.2607, 0.7425], ["Sr", 0.5243, 0.7351, 0.6205], ["Sr", 0.7511, 0.03, 0.4564], ["O", 0.2253, 0.1366, 0.8689], ["Sr", 0.0919, 0.1293, 0.5898], ["Sr", 0.7022, 0.7623, 0.7971], ["Sr", 0.5515, 0.8063, 0.5275], ["La", 0.7533, 0.5066, 0.4679], ["O", 0.596, 0.4841, 0.7628], ["Sr", 0.2721, 0.2888, 0.5233], ["O", 0.0385, 0.7499, 0.6888], ["O", 0.0798, 0.5802, 0.8561], ["O", 0.536, 0.2486, 0.8116], ["O", 0.0563, 0.935, 0.6138], ["La", 0.0213, 0.0644, 0.4987], ["O", 0.2472, 0.0248, 0.9486], ["O", 0.8712, 0.8713, 0.8035], ["La", 0.5289, 0.5205, 0.6973], ["Sr", 0.2454, 0.4122, 0.7466], ["O", 0.8565, 0.168, 0.4886], ["O", 0.4342, 0.6561, 0.5568], ["O", 0.9396, 0.9298, 0.5343], ["Sr", 0.7512, 0.2822, 0.5351], ["Sr", 0.154, 0.3357, 0.6479], ["O", 0.9346, 0.0993, 0.9073], ["O", 0.6891, 0.4103, 0.6921], ["O", 0.0989, 0.12, 0.4328], ["O", 0.7304, 0.388, 0.5913], ["O", 0.6583, 0.8693, 0.8528], ["O", 0.9785, 0.9713, 0.7377], ["O", 0.4065, 0.8728, 0.9824], ["La", 0.045, 0.9939, 0.9464], ["La", 0.3159, 0.5477, 0.5923], ["O", 0.6156, 0.127, 0.4177], ["O", 0.4464, 0.9258, 0.6217], ["O", 0.5588, 0.208, 0.9533], ["O", 0.8543, 0.5857, 0.6398], ["O", 0.9623, 0.6344, 0.9534], ["La", 0.8367, 0.9494, 0.8666], ["O", 0.8404, 0.6854, 0.4559], ["O", 0.3619, 0.0062, 0.8041], ["La", 0.2092, 0.6577, 0.8141], ["O", 0.883, 0.3311, 0.9784], ["O", 0.5591, 0.7287, 0.9514], ["O", 0.3141, 0.2127, 0.4618], ["O", 0.6414, 0.6157, 0.8404], ["O", 0.8132, 0.442, 0.8128], ["Sr", 0.6093, 0.0142, 0.6569], ["O", 0.9057, 0.8568, 0.978], ["La", 0.0312, 0.6463, 0.6276], ["O", 0.5791, 0.146, 0.6082], ["O", 0.659, 0.6049, 0.5163], ["Sr", 0.2402, 0.5641, 0.4596], ["La", 0.9892, 0.781, 0.7595], ["Sr", 0.7691, 0.5811, 0.5758], ["La", 0.0245, 0.2112, 0.8664], ["Sr", 0.4635, 0.9381, 0.7435], ["O", 0.1581, 0.3395, 0.8997], ["O", 0.4226, 0.477, 0.4458], ["O", 0.896, 0.3442, 0.8862], ["O", 0.1717, 0.4956, 0.6874], ["O", 0.6742, 0.8547, 0.4744], ["O", 0.7371, 0.5244, 0.9448], ["O", 0.462, 0.5314, 0.6349], ["O", 0.9415, 0.9429, 0.4423], ["Sr", 0.1134, 0.8408, 0.5585], ["La", 0.8016, 0.5234, 0.8684], ["O", 0.0491, 0.5221, 0.4404], ["O", 0.4083, 0.3623, 0.7092], ["O", 0.4081, 0.942, 0.4242], ["Sr", 0.0124, 0.4326, 0.9374], ["O", 0.4445, 0.5311, 0.886], ["Sr", 0.7652, 0.2017, 0.9265], ["La", 0.8246, 0.0445, 0.7702], ["Sr", 0.3301, 0.216, 0.8133], ["O", 0.2425, 0.4911, 0.5197], ["O", 0.7666, 0.2419, 0.7646], ["O", 0.2657, 0.1499, 0.6257], ["O", 0.4358, 0.9315, 0.8839], ["La", 0.7409, 0.2583, 0.8305], ["La", 0.2089, 0.674, 0.6975], ["Sr", 0.7843, 0.7298, 0.6844], ["O", 0.2218, 0.5444, 0.9447], ["O", 0.3797, 0.3498, 0.9713], ["La", 0.2566, 0.4979, 0.8818], ["O", 0.6953, 0.1053, 0.8702], ["O", 0.2178, 0.7712, 0.4544], ["O", 0.6537, 0.3894, 0.8734], ["O", 0.5779, 0.7146, 0.6856], ["La", 0.491, 0.5016, 0.5172], ["O", 0.6932, 0.7832, 0.5763], ["La", 0.2615, 0.211, 0.932], ["Sr", 0.5265, 0.9976, 0.94], ["Sr", 0.0149, 0.7441, 0.4325], ["O", 0.0585, 0.9133, 0.8877], ["La", 0.527, 0.4626, 0.8261], ["O", 0.7973, 0.9262, 0.6584], ["La", 0.5488, 0.0196, 0.836], ["Sr", 0.2535, 0.9167, 0.6446], ["O", 0.8713, 0.4357, 0.5119], ["O", 0.829, 0.6661, 0.7479], ["La", 0.7714, 0.7244, 0.9489], ["O", 0.6196, 0.6081, 0.4268], ["O", 0.8995, 0.1164, 0.8252], ["O", 0.2778, 0.9462, 0.7088], ["O", 0.4244, 0.3779, 0.5632]]}, "structure_after_r2scan": {"lattice_angstrom": [[11.782, 0.0, 0.0], [0.0, 11.782, 0.0], [0.0, 0.0, 36.549]], "sites_fractional": [["Ga", 0.0085, 0.0177, 0.4061], ["In", 0.226, 0.2144, 0.4121], ["Ga", 0.9644, 0.4777, 0.3994], ["In", 0.29, 0.8168, 0.4056], ["Ga", 0.5085, 0.0194, 0.3959], ["In", 0.7415, 0.2583, 0.3927], ["Ga", 0.49, 0.539, 0.4071], ["In", 0.6931, 0.7601, 0.4293], ["As", 0.1141, 0.3638, 0.3673], ["As", 0.3771, 0.1403, 0.3619], ["As", 0.1139, 0.8831, 0.364], ["As", 0.3748, 0.6469, 0.3645], ["As", 0.5954, 0.3915, 0.3631], ["As", 0.8865, 0.1256, 0.3622], ["As", 0.6233, 0.8693, 0.3672], ["As", 0.8717, 0.6384, 0.366], ["Ga", 0.0037, 0.2511, 0.3223], ["In", 0.2506, 0.0031, 0.3223], ["Ga", 0.9956, 0.7439, 0.3235], ["In", 0.2464, 0.4984, 0.3253], ["Ga", 0.4984, 0.2556, 0.3218], ["In", 0.7501, 0.9952, 0.3235], ["Ga", 0.5041, 0.7529, 0.3234], ["In", 0.7519, 0.5057, 0.3238], ["As", 0.1151, 0.125, 0.2821], ["As", 0.385, 0.375, 0.2821], ["As", 0.1151, 0.625, 0.2821], ["As", 0.385, 0.875, 0.2821], ["As", 0.6151, 0.125, 0.2821], ["As", 0.885, 0.375, 0.2821], ["As", 0.6151, 0.625, 0.2821], ["As", 0.885, 0.875, 0.2821], ["Ga", 0.0, 0.0, 0.2418], ["In", 0.25, 0.25, 0.2418], ["Ga", 0.0, 0.5, 0.2418], ["In", 0.25, 0.75, 0.2418], ["Ga", 0.5, 0.0, 0.2418], ["In", 0.75, 0.25, 0.2418], ["Ga", 0.5, 0.5, 0.2418], ["In", 0.75, 0.75, 0.2418], ["As", 0.1151, 0.375, 0.2015], ["As", 0.385, 0.125, 0.2015], ["As", 0.1151, 0.875, 0.2015], ["As", 0.385, 0.625, 0.2015], ["As", 0.6151, 0.375, 0.2015], ["As", 0.885, 0.125, 0.2015], ["As", 0.6151, 0.875, 0.2015], ["As", 0.885, 0.625, 0.2015], ["Ga", 0.0, 0.25, 0.1612], ["In", 0.25, 0.0, 0.1612], ["Ga", 0.0, 0.75, 0.1612], ["In", 0.25, 0.5, 0.1612], ["Ga", 0.5, 0.25, 0.1612], ["In", 0.75, 0.0, 0.1612], ["Ga", 0.5, 0.75, 0.1612], ["In", 0.75, 0.5, 0.1612], ["As", 0.1151, 0.125, 0.1209], ["As", 0.385, 0.375, 0.1209], ["As", 0.1151, 0.625, 0.1209], ["As", 0.385, 0.875, 0.1209], ["As", 0.6151, 0.125, 0.1209], ["As", 0.885, 0.375, 0.1209], ["As", 0.6151, 0.625, 0.1209], ["As", 0.885, 0.875, 0.1209], ["Ga", 0.0058, 0.9938, 0.0802], ["In", 0.2501, 0.2491, 0.0799], ["Ga", 0.9999, 0.5021, 0.0806], ["In", 0.2511, 0.7486, 0.079], ["Ga", 0.5023, 0.9993, 0.0801], ["In", 0.7473, 0.2495, 0.0791], ["Ga", 0.5001, 0.5021, 0.0795], ["In", 0.7575, 0.7419, 0.0797], ["As", 0.1144, 0.3785, 0.0402], ["As", 0.388, 0.1248, 0.0393], ["As", 0.1145, 0.8703, 0.0383], ["As", 0.3871, 0.6236, 0.0364], ["As", 0.6105, 0.3769, 0.0381], ["As", 0.8818, 0.1135, 0.0396], ["As", 0.6211, 0.8709, 0.0401], ["As", 0.8939, 0.6219, 0.0372], ["Ga", 0.988, 0.2531, 0.004], ["In", 0.2753, 0.9747, 0.001], ["Ga", 0.0049, 0.7451, 0.9875], ["In", 0.263, 0.4797, 0.9967], ["Ga", 0.4827, 0.262, 0.9977], ["In", 0.7656, 0.9745, 0.9966], ["Ga", 0.4987, 0.7639, 0.9974], ["In", 0.7736, 0.4716, 0.9993], ["O", 0.5151, 0.0928, 0.7012], ["O", 0.2414, 0.7395, 0.8785], ["O", 0.8195, 0.7376, 0.8929], ["Sr", 0.5299, 0.4622, 0.9339], ["Sr", 0.4932, 0.2789, 0.4463], ["O", 0.6089, 0.3661, 0.4913], ["Sr", 0.855, 0.8748, 0.5985], ["O", 0.4541, 0.9984, 0.5256], ["O", 0.1369, 0.8395, 0.8045], ["Sr", 0.0366, 0.482, 0.5443], ["O", 0.0689, 0.2512, 0.5292], ["O", 0.8491, 0.3795, 0.4197], ["O", 0.98, 0.2229, 0.6465], ["O", 0.0807, 0.203, 0.9672], ["O", 0.1197, 0.4692, 0.6033], ["O", 0.2992, 0.4545, 0.8166], ["O", 0.2132, 0.7222, 0.6213], ["La", 0.2304, 0.9476, 0.8609], ["La", 0.0255, 0.7334, 0.8961], ["Sr", 0.5076, 0.7416, 0.8821], ["Sr", 0.3355, 0.1717, 0.6929], ["Sr", 0.8227, 0.3732, 0.6494], ["O", 0.6214, 0.9542, 0.7753], ["O", 0.7064, 0.9439, 0.9443], ["O", 0.2288, 0.2111, 0.7507], ["O", 0.1844, 0.0161, 0.5372], ["La", 0.4104, 0.0772, 0.5796], ["O", 0.1127, 0.8044, 0.9554], ["Sr", 0.975, 0.3156, 0.4717], ["La", 0.7604, 0.4657, 0.7552], ["Sr", 0.2942, 0.7346, 0.9421], ["Sr", 0.9636, 0.0142, 0.6749], ["O", 0.1671, 0.6323, 0.7567], ["Sr", 0.3114, 0.9977, 0.4824], ["O", 0.9591, 0.677, 0.5709], ["Sr", 0.1845, 0.0027, 0.7602], ["Sr", 0.8169, 0.7684, 0.5162], ["Sr", 0.5359, 0.3543, 0.614], ["Sr", 0.5593, 0.2565, 0.7414], ["Sr", 0.5236, 0.7429, 0.6214], ["Sr", 0.7474, 0.0296, 0.4571], ["O", 0.2019, 0.1455, 0.8721], ["Sr", 0.0805, 0.1359, 0.5922], ["Sr", 0.6871, 0.7617, 0.7992], ["Sr", 0.5461, 0.8141, 0.5291], ["La", 0.7486, 0.5048, 0.4692], ["O", 0.5703, 0.491, 0.7629], ["Sr", 0.2636, 0.2988, 0.5237], ["O", 0.0208, 0.7552, 0.6917], ["O", 0.0682, 0.5907, 0.8537], ["O", 0.5131, 0.2472, 0.811], ["O", 0.0522, 0.947, 0.6168], ["La", 0.0164, 0.0586, 0.5023], ["O", 0.2369, 0.0289, 0.9479], ["O", 0.8549, 0.8729, 0.8048], ["La", 0.515, 0.5245, 0.6971], ["Sr", 0.2302, 0.4218, 0.744], ["O", 0.8499, 0.1623, 0.4921], ["O", 0.4269, 0.6631, 0.555], ["O", 0.9377, 0.9232, 0.5368], ["Sr", 0.7369, 0.2794, 0.5374], ["Sr", 0.1487, 0.339, 0.6511], ["O", 0.9007, 0.1092, 0.9148], ["O", 0.6717, 0.409, 0.6949], ["O", 0.0974, 0.1144, 0.4342], ["O", 0.7223, 0.3877, 0.5937], ["O", 0.6346, 0.8732, 0.8525], ["O", 0.9715, 0.9737, 0.7413], ["O", 0.4029, 0.874, 0.979], ["La", 0.03, 0.0, 0.9484], ["La", 0.3082, 0.5581, 0.5912], ["O", 0.6115, 0.127, 0.4178], ["O", 0.4447, 0.9337, 0.6198], ["O", 0.5515, 0.2107, 0.9567], ["O", 0.8421, 0.5853, 0.6429], ["O", 0.9484, 0.6416, 0.9522], ["La", 0.8001, 0.9585, 0.8735], ["O", 0.8322, 0.6859, 0.4565], ["O", 0.3298, 0.0193, 0.8088], ["La", 0.2086, 0.6665, 0.8154], ["O", 0.8739, 0.336, 0.981], ["O", 0.5414, 0.7011, 0.9528], ["O", 0.3062, 0.2145, 0.4629], ["O", 0.6165, 0.6189, 0.8431], ["O", 0.7699, 0.4412, 0.8156], ["Sr", 0.6145, 0.0317, 0.648], ["O", 0.895, 0.8603, 0.9799], ["La", 0.0294, 0.6247, 0.6341], ["O", 0.5681, 0.1583, 0.5998], ["O", 0.6568, 0.6065, 0.5171], ["Sr", 0.2305, 0.5623, 0.4584], ["La", 0.9755, 0.7853, 0.7643], ["Sr", 0.7616, 0.58, 0.5783], ["La", 0.9999, 0.2079, 0.8717], ["Sr", 0.4892, 0.9059, 0.725], ["O", 0.1364, 0.3436, 0.9027], ["O", 0.4118, 0.4717, 0.4445], ["O", 0.8795, 0.3528, 0.8885], ["O", 0.1457, 0.5155, 0.684], ["O", 0.6677, 0.8569, 0.4759], ["O", 0.7275, 0.5195, 0.9464], ["O", 0.4574, 0.5441, 0.6344], ["O", 0.9353, 0.9417, 0.4428], ["Sr", 0.1134, 0.8348, 0.564], ["La", 0.7755, 0.5244, 0.8714], ["O", 0.0384, 0.5209, 0.4415], ["O", 0.3903, 0.3684, 0.7042], ["O", 0.4022, 0.9413, 0.4243], ["Sr", 0.9976, 0.4417, 0.9395], ["O", 0.4176, 0.5396, 0.886], ["Sr", 0.7421, 0.2392, 0.9265], ["La", 0.8134, 0.0432, 0.7733], ["Sr", 0.3039, 0.2259, 0.8132], ["O", 0.2273, 0.497, 0.5189], ["O", 0.7451, 0.2399, 0.7675], ["O", 0.2581, 0.1505, 0.6276], ["O", 0.4163, 0.9364, 0.881], ["La", 0.7104, 0.2562, 0.8326], ["La", 0.1984, 0.7007, 0.7001], ["Sr", 0.7806, 0.7328, 0.6876], ["O", 0.2073, 0.5433, 0.9473], ["O", 0.371, 0.3533, 0.9744], ["La", 0.232, 0.4987, 0.8816], ["O", 0.6534, 0.106, 0.876], ["O", 0.211, 0.7696, 0.4535], ["O", 0.6293, 0.3902, 0.8793], ["O", 0.5635, 0.7311, 0.6897], ["La", 0.4852, 0.5113, 0.5153], ["O", 0.6862, 0.7824, 0.5779], ["La", 0.2477, 0.218, 0.9333], ["Sr", 0.521, 0.0159, 0.9319], ["Sr", 0.0072, 0.7441, 0.4332], ["O", 0.0305, 0.9264, 0.8896], ["La", 0.5079, 0.4643, 0.8275], ["O", 0.7895, 0.9266, 0.6587], ["La", 0.5222, 0.019, 0.8306], ["Sr", 0.2489, 0.9238, 0.6427], ["O", 0.8624, 0.4313, 0.5135], ["O", 0.8159, 0.6646, 0.7514], ["La", 0.7559, 0.7276, 0.9496], ["O", 0.6047, 0.6091, 0.4307], ["O", 0.8648, 0.1182, 0.8314], ["O", 0.2773, 0.9045, 0.7084], ["O", 0.4167, 0.3931, 0.5616]]}, "definitions": "The barrier for holes is the channel's valence edge less the insulator's, and that for electrons is the insulator's conduction edge less the channel's. By our own rule, the glass's valence edge passes over one filled level for every 20 anions, which in oxides usually puts it 0.2 to 0.7 eV under the highest, and with nitrogen can put it further. Its conduction edge passes over up to as many empty levels that are spread over fewer than ten atoms.", "run_times": ["r²SCAN and HSE06 on the channel's crystal in our DFT code (8 atoms): 279 s on 16 vCPUs (AMD EPYC).", "melt, quench and vibrations of the glass with PET-MAD, 6 runs (99 atoms): 1,492 to 2,119 s each on 4 vCPUs (AMD EPYC).", "r²SCAN relaxation of the glass in our DFT code, 6 runs (99 atoms): 334 to 785 s each on 16 vCPUs (AMD EPYC, Intel Xeon).", "levels of the glass in our DFT code, once with HSE06 and twice with dielectric-dependent PBE0, 6 runs (99 atoms): 349 to 978 s each on 16 vCPUs (AMD EPYC, Intel Xeon).", "melt and quench of the insulator on the channel with PET-MAD, 10 runs (232 atoms): 476 to 1,099 s each on 16 vCPUs (AMD EPYC, Intel Xeon).", "r²SCAN relaxation of the stack in our DFT code, 10 runs (232 atoms): 401 to 931 s each on 16 vCPUs (AMD EPYC, Intel Xeon)."]}